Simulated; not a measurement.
{"formula": "Ca3Mg7Ag4", "space_group": "C2/m", "property": "Bader charges", "method": {"name": "r²SCAN, with Bader's analysis of the density", "program": "our DFT code", "known_error": "In our tests on over 100 crystals, our DFT code's and VASP's mean charges of an element differed by 0.01 e in the median, and by about 0.3 e at most, in perchlorates, where our DFT code's match a calculation with all the electrons."}, "notes": ["Sites are numbered by element in the order of the structure's list, and are given only where an element's atoms differ by 0.05 e or more.", "A Bader charge is not an oxidation state: in a salt it's usually smaller, and in an alloy it also counts how the atoms share the space.", "Our own script averages the atoms' charges, and gives any maximum of the density on a bond between two like atoms of a non-metal or metalloid to those atoms.", "Electrons between the atoms, as in an electride, count as an atom's unless the density has a maximum there."], "values": {"mean_charges_e": {"Ca": 1.35, "Mg": 1.04, "Ag": -2.83}, "charges_of_unlike_sites_e": {"Ca1": 1.41, "Ca2": 1.33, "Mg1": 0.63, "Mg2": 0.99, "Mg3": 1.27, "Mg4": 1.05, "Ag1": -2.91, "Ag2": -2.74}, "mean_basin_volumes_Å3": {"Ca": 16.1, "Mg": 12.8, "Ag": 48.8}}, "structure": {"cell": {"a": 16.885, "b": 4.487, "c": 10.653, "beta": 124.35}, "sites": [["Ca", "2a", 0, 0, 0], ["Ca", "4i", 0.3082, 0, 0.297], ["Mg", "2c", 0, 0, 0.5], ["Mg", "4i", 0.1652, 0, 0.4285], ["Mg", "4i", 0.3183, 0, 0.9825], ["Mg", "4i", 0.4888, 0, 0.7036], ["Ag", "4i", 0.1121, 0, 0.8237], ["Ag", "4i", 0.3364, 0, 0.7352]], "relaxed_in": "r²SCAN", "starting_structure": "a calculated one from the Alexandria database"}, "ground_state": {"method": "r²SCAN", "program": "our DFT code", "energy_above_hull_meV_per_atom": 18, "magnetic_order": "none"}, "run_times": {"this_property": ["Our DFT code, r²SCAN single point with Bader charges (14 atoms, 288 k-points): 26 s on 16 vCPUs (AMD EPYC)."]}}